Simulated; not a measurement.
{"formula": "Tl3AcNp2Te6", "space_group": "C2/m", "property": "orbital make-up of the electronic states", "method": {"name": "r²SCAN+rVV10, with Löwdin's projections of the states", "program": "our DFT code", "known_error": "In our tests on 61 crystals, our DFT code and VASP agreed within 0.05 eV on a centre and 1 point on a share nine times in ten, but another choice of orbitals often changes a share by 10 to 60% of itself, and typically moves a centre by 0.1 eV, or by 0.3 for an early metal's d and 0.7 for a metal's p."}, "notes": ["Our DFT code projects the states on free atoms' orbitals, made orthogonal by Löwdin's method, and our own script averages over energy, so counts and shares are approximate.", "The remaining notes are on the crystal's structure and ground state.", "A partly filled 5f shell has several states in r²SCAN, and a calculation can end in one that is up to 0.1 eV per atom above the lowest, with another gap and another ranking of the magnetic orders.", "The ground state's moments on neptunium are the spins alone, without the orbital moments that spin–orbit coupling brings. The real moments on neptunium, and their order, may be quite different, or they may vanish.", "With moments on an open 5f shell, the gap in r²SCAN+rVV10 was typically one to two thirds of HSE06's in our tests, both without spin–orbit coupling, which may narrow them.", "r²SCAN+rVV10 can choose the wrong magnetic order, or give one to a crystal that really has none."], "caution": "The crystal's structure or ground state is in some doubt; see the notes after the results.", "values": {"filled_shells": null, "shares_of_the_band_edges_percent": null}, "structure": {"cell": {"a": 7.987, "b": 13.84, "c": 8.488, "beta": 108.35}, "sites": [["Tl", "2a", 0, 0, 0], ["Tl", "4g", 0, 0.3372, 0], ["Ac", "2d", 0, 0.5, 0.5], ["Np", "4h", 0, 0.1674, 0.5], ["Te", "4i", 0.2265, 0, 0.7218], ["Te", "8j", 0.2487, 0.327, 0.7261]], "relaxed_in": "r²SCAN+rVV10", "starting_structure": "a calculated one from the Alexandria database"}, "ground_state": {"method": "r²SCAN+rVV10", "program": "our DFT code", "energy_above_hull_meV_per_atom": 11, "magnetic_order": "ferromagnetic", "kind_of_order_is_decided_in_this_method": false}, "notes_on_the_results": {"notes": ["A run for this analysis departs from the ground state's: the energy differs by over 25 meV per atom and the gap between the same k-points is 0.67 eV in place of 0.87. So one of the two isn't converged, or they are in different states. For that reason its figures, which follow, don't count as the crystal's values. Filled states per atom, of the shells that this analysis covers, with their centre, and in brackets their mean energies around the 10% and the 90% mark: Tl 6s, 1.9 electrons at −5.35 eV (−6.29 to −1.72); Tl 6p, 1.0 electrons at −4.26 eV (−11.13 to −2.06); Ac 6d, 1.9 electrons at −3.66 eV (−10.91 to −1.58); Ac 5f, 0.4 electrons at −3.56 eV (−10.77 to −1.31); Np 6d, 2.0 electrons at −3.56 eV (−10.67 to −1.75); Np 5f, 4.2 electrons at −1.03 eV (−1.96 to −0.51); Te 5s, 1.7 electrons at −11.07 eV (−11.77 to −9.93); Te 5p, 4.4 electrons at −2.61 eV (−4.32 to −1.60). Energies are from the valence-band top, and states are counted down to −12 eV, or −17 for Tl 6s, Tl 6p, Ac 6d, Np 6d, Te 5s and Te 5p. A shell may have gaps between its marks, and a little weight in a distant band can pull either one far out. The d shells of Ac and Np are wide enough to take in part of their neighbours' states, so their counts can be too high. The f shell of Ac is empty in the free atom, so what is counted in it is mixed in from other states, and depends much on the projection. In reality the 5f states of Np are much changed by spin–orbit coupling and by correlation, which are left out, so their figures are only a rough guide.", "A run for this analysis departs from the ground state's: the energy differs by over 25 meV per atom and the gap between the same k-points is 0.67 eV in place of 0.87. So one of the two isn't converged, or they are in different states. For that reason its figures, which follow, don't count as the crystal's values. States within 0.3 eV of the valence-band top: 64% Np 5f, 24% Te 5p, 3% Np 6d, 3% Ac 6d, 2% Tl 6p and 1% Ac 5f. The highest filled state itself is 58% Np 5f, 37% Te 5p, 3% Ac 5f and 1% Np 6d. The d shells of Ac and Np are wide enough to take in part of their neighbours' states, so their shares can be too high. States within 0.3 eV of the conduction-band bottom: 82% Np 5f, 7% Np 6d, 4% Ac 6d, 3% Te 5p and 2% Tl 6p. The lowest empty state itself is 68% Np 5f, 12% Np 6d, 9% Ac 6d, 3% Tl 6p, 2% Te 5p, 1% Te 5s and 4% in other orbitals. The analysis covers only Tl 6s, Tl 6p, Ac 6d, Ac 5f, Np 6d, Np 5f, Te 5s and Te 5p, so any other shell, such as the s of Ac and Np, counts among the other orbitals, however large its part. The other spin's edge lies 0.31 eV below the top and 0.37 eV above the bottom. The top and the bottom have the same spin. In reality the 5f states of Np are much changed by spin–orbit coupling and by correlation, which are left out, so their figures are only a rough guide.", "The remaining notes are on the crystal's structure and ground state.", "The magnetic order is undecided, since the lowest states are too close to rank with confidence.", "The gap depends on the order: in r²SCAN+rVV10 and on the same k-points, another state, with opposed spins and no net moment, has a gap that is 0.25 eV wider."]}, "run_times": {"this_property": ["Our DFT code, r²SCAN+rVV10 single point with density of states, 2 runs (12 atoms, 567-point k-mesh for the density of states, spin-polarised): 5.0 min (100 k-points) and 8.4 min (245 k-points) on 16 vCPUs (Intel Xeon)."]}}